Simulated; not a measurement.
{"formula": "CaY3Zn2", "space_group": "P4/mmm", "property": "electric field gradients and quadrupole couplings", "method": {"name": "r²SCAN", "program": "dft", "known_error": "In our tests on 74 crystals, none a known magnet or with a U, 83 quadrupole couplings lay typically 10% from the measured ones, but small ones can be far off, and in four salts with nearly degenerate d orbitals Fe's Mössbauer splittings were mostly 1.6 to 3 times too large."}, "notes": ["The gradients are for atoms at rest. Vzz is the tensor's principal value of largest size. A coupling is the size of eQVzz/h, for the isotope's tabulated quadrupole moment Q (Stone, IAEA, INDC(NDS)-0833, 2021). A site's number counts its element's sites in the structure's order.", "The gradients are those of the magnetic state, whose order, uneven filling of the orbitals or slight distortion can give a site a gradient or an asymmetry that the structure's symmetry forbids. Where it makes a site's atoms differ, the largest is given. An NQR line leaves out the hyperfine field of that order, which would split it."], "caution": "Some of these results are doubtful; see the notes after them.", "structure": {"cell": {"a": 3.596, "c": 12.769}, "sites": [["Ca", "1a", 0, 0, 0], ["Y", "1d", 0.5, 0.5, 0.5], ["Y", "2h", 0.5, 0.5, 0.2287], ["Zn", "2g", 0, 0, 0.3622]], "relaxed_in": "r²SCAN", "starting_structure": "a calculated one from the Alexandria database"}, "values": {"sites": {"Ca": {"Vzz_1e21_V_per_m2": -0.92, "asymmetry": 0.0, "isotope": "43Ca", "quadrupole_coupling_size_MHz": 0.911, "highest_NQR_line_MHz": 0.195}, "Y1": {"Vzz_1e21_V_per_m2": 2.11, "asymmetry": 0.0}, "Y2": {"Vzz_1e21_V_per_m2": -0.04, "asymmetry": 0.0}, "Zn": {"Vzz_1e21_V_per_m2": 0.01}}}, "ground_state": {"method": "r²SCAN", "program": "dft", "energy_above_hull_meV_per_atom": 51, "magnetic_order": "ferromagnetic", "kind_of_order_is_decided_in_this_method": false}, "notes_on_the_results": {"notes": ["At Zn, a coarser mesh of k-points changes the gradient by 96%.", "At Ca, Y1 and Y2, a coarser mesh of k-points may change the gradient by up to a quarter, or by 0.04 × 10²¹ V/m² where it is small.", "At Zn the asymmetry comes out as 0.00, with Vzz along c, and 67Zn's coupling and highest NQR line as 0.03 and 0.009 MHz. Only Vzz is given as a value, and it shows only that the gradient is near zero, since in a metal so small a one may be mostly the k-mesh's noise.", "The remaining notes are on the crystal's structure and ground state.", "The magnetic order is undecided, since a rougher run with opposed spins, which are slight within the atomic spheres, ended near or below parallel spins and wasn't followed up. DFT often gives a metal weak moments that the real one lacks, so this one's may not be real."]}, "run_times": {"this_property": ["r²SCAN single point with electric field gradients, 2 runs (6 atoms, spin-polarised): 30 s (1,176 k-points) and 50 s (2,560 k-points) on 16 vCPUs (AMD EPYC)."]}}